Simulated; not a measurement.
{"formula": "Ag3Zn6Al", "space_group": "P2_1/m", "property": "relaxed structure and formation energy", "method": {"name": "r²SCAN", "program": "dft", "known_error": "On alloys and other crystals with few anions or none in our tests, it missed measured formation enthalpies by 0.05 eV per atom and volumes by 1.5% on average. Its competing phases and elements may have used any of our builds. Put on one zero, their energies agreed within 0.13 meV per atom in nine of ten, but about one magnetic run in fifty ended in another state."}, "notes": ["A learned potential took the relaxation's first steps, and DFT finished it. No distortion of lower symmetry was looked for, except any that an order of spins or orbitals brings, so the crystal may be unstable against one.", "The hull is built from a list of measured and predicted phases of these elements, in the same method. Most of those were relaxed by a learned potential and then loosely by DFT, which in a few left the potential's cell as it was.", "In our tests the cohesive energies of 22 transition metals missed by 0.4 eV per atom on average, and a compound carries its elements' errors in proportion.", "The states at the Fermi level are averaged over about 0.1 eV.", "A label such as Ag1 counts that element's sites, in the structure's order.", "The formation energy is relative to fcc Ag, hcp Zn and fcc Al.", "Our list of phases has no other structure of this formula, so none was compared."], "values": {"formation_energy_eV_per_atom": -0.025, "energy_above_hull_meV_per_atom": 18, "cohesive_energy_eV_per_atom": 2.13, "band_gap_eV": 0.0, "states_at_fermi_level_per_eV_per_atom": 0.24, "unenhanced_sommerfeld_coefficient_mJ_per_K2_per_mol_of_atoms": 0.56, "density_g_per_cm3": 8.15, "volume_Å3_per_atom": 15.13, "magnetic_order": "none", "dimensions_of_bonding": 3, "is_polar": false, "nearest_neighbours_Å": {"Zn–Zn": 2.69, "Ag–Zn": 2.7, "Ag–Al": 2.72}, "neighbours": {"Ag1": "8 Zn at 2.70 to 2.83 Å, 1 Al at 2.72 Å and 3 Ag at 2.88 Å [anticuboctahedron]", "Ag2": "11 Zn at 2.71 to 2.81 Å and 1 Ag at 2.88 Å [anticuboctahedron]", "Ag3": "9 Zn at 2.73 to 2.85 Å, 1 Al at 2.74 Å and 2 Ag at 2.88 Å [anticuboctahedron]", "Zn1 and Zn2": "5 Zn at 2.69 to 2.83 Å, 4 Ag at 2.73 to 2.85 Å and 3 Al at 2.75 to 2.79 Å [anticuboctahedron]", "Zn3": "6 Zn at 2.73 to 2.83 Å, 5 Ag at 2.74 to 2.83 Å and 1 Al at 2.76 Å [anticuboctahedron]", "Zn4": "8 Zn at 2.71 to 2.79 Å and 4 Ag (1 at 2.76, 1 at 2.77 and 2 at 2.81 Å) [anticuboctahedron]", "Zn5": "4 Ag (1 at 2.70, 1 at 2.71 and 2 at 2.77 Å), 7 Zn at 2.73 to 2.81 Å and 1 Al at 2.75 Å [anticuboctahedron]", "Zn6": "5 Zn (1 at 2.75 and 4 at 2.81 Å) and 7 Ag at 2.75 to 2.81 Å [anticuboctahedron]", "Al": "2 Ag at 2.72 and 2.74 Å, 8 Zn at 2.75 to 2.79 Å and 2 Al at 2.83 Å [anticuboctahedron]"}, "lowest_mixture_of_other_formulas": [{"formula": "AgZn2", "space_group": "Fd-3m", "share_of_atoms": 0.9, "formation_energy_eV_per_atom": -0.048, "structure_is_by_analogy": true}, {"formula": "Al", "share_of_atoms": 0.1}], "energy_above_that_mixture_meV_per_atom": 18}, "structure": {"cell": {"a": 7.325, "b": 4.564, "c": 9.596, "beta": 109.34}, "sites": [["Ag", "2e", 0.0851, 0.25, 0.2311], ["Ag", "2e", 0.3014, 0.25, 0.0293], ["Ag", "2e", 0.692, 0.25, 0.626], ["Zn", "2e", 0.1048, 0.25, 0.7316], ["Zn", "2e", 0.2966, 0.25, 0.5359], ["Zn", "2e", 0.4949, 0.25, 0.3283], ["Zn", "2e", 0.4996, 0.25, 0.8289], ["Zn", "2e", 0.6939, 0.25, 0.1326], ["Zn", "2e", 0.8974, 0.25, 0.9306], ["Al", "2e", 0.8941, 0.25, 0.4309]], "relaxed_in": "r²SCAN", "before_relaxation": {"source": "a calculated one from the Alexandria database", "space_group": "P2_1/m", "cell": {"a": 7.463, "b": 4.633, "c": 9.693, "beta": 109.38}, "sites": [["Ag", "2e", 0.0859, 0.25, 0.2326], ["Ag", "2e", 0.301, 0.25, 0.0302], ["Ag", "2e", 0.6912, 0.25, 0.6259], ["Zn", "2e", 0.1047, 0.25, 0.7319], ["Zn", "2e", 0.296, 0.25, 0.5373], ["Zn", "2e", 0.4963, 0.25, 0.3282], ["Zn", "2e", 0.4976, 0.25, 0.829], ["Zn", "2e", 0.694, 0.25, 0.1321], ["Zn", "2e", 0.8966, 0.25, 0.93], ["Al", "2e", 0.8918, 0.25, 0.4307]]}}, "notes_on_the_results": {"notes": ["The relaxed crystal is itself among the listed phases, one from Alexandria.", "No lower state came from starting with parallel spins."]}, "run_times": {"relaxation_and_ground_state": ["The learned potential PET-MAD, first guess at the structure, which DFT may not use (20 atoms): 11 s on 4 vCPUs (Intel Xeon).", "r²SCAN single point (20 atoms, 36 k-points, spin-polarised): 26 s on 4 vCPUs (AMD EPYC).", "r²SCAN single point, 4 runs (20 atoms): from 8 s (120 k-points, light settings) to 21 s (288 k-points) on 16 vCPUs (AMD EPYC), summing to 58 s.", "r²SCAN relaxation, 2 runs (20 atoms): 27 s (120 k-points, 8 steps) and 31 s (288 k-points, 4 steps) on 16 vCPUs (AMD EPYC).", "r²SCAN single point with band energies (20 atoms, 144 k-points, bands at 234 k-points): 30 s on 16 vCPUs (AMD EPYC).", "Together these used 41 vCPU-minutes."]}}